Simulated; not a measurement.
{"material": "Al₀.₄₃₇₅Ga₀.₅₆₂₅N/In₀.₁₈₇₅Ga₀.₈₁₂₅N on GaN(10−10)", "family": "junctions of wurtzite nitrides and oxides", "design": {"substrate": "GaN", "face": "10-10", "first": "Al0.4375Ga0.5625N", "second": "In0.1875Ga0.8125N"}, "junction": "Al₀.₄₃₇₅Ga₀.₅₆₂₅N/In₀.₁₈₇₅Ga₀.₈₁₂₅N on GaN(10−10)", "substrate": "GaN", "face": "10-10", "method": "VASP 6.6.1, with our DFT code for larger cells. Each layer is strained to the substrate's lattice and relaxed in r²SCAN+rVV10. Its band edges are HSE06's, plus the shift that spin–orbit coupling gives the valence edge in r²SCAN. A superlattice of the two, relaxed in r²SCAN, lines them up. An alloy's conduction edge is the centre of its lowest unfolded valley. For the second layer, our DFT code then relaxed the small cell and several random ones of 256 atoms in r²SCAN+rVV10, under the same strain, and calculated their levels in HSE06. The random cells' mean edges take the place of the small cell's. They are lined up with that cell by the mean potential at their atoms. The two programs' energies are matched at the small cell's highest filled and lowest empty levels, and our DFT code's unfolded weights are scaled to match VASP's in the small cell. The superlattice, the spin–orbit shift and the structures that are shown are the small cell's.", "check_against_measurements": {"summary": "Against ten measured wurtzite junctions, all with GaN or ZnO as one side, changes in the barrier for holes were worse than predicting none. That comes from ScAlN on GaN, which missed a second-hand value (Jin et al., 2020, as quoted by Lonergan et al., 2026) by 0.79 eV. Our DFT code gives the same barrier within 0.01, and the cause is unchecked. Scandium was left out of these rules after that was seen. The other nine missed by 0.07 on average, where their measured barriers average only 0.11 and none is over 0.25, so they miss the bar too. Of four barriers for electrons, two came out at about half the measured value, and one at over twice it. Larger barriers are unchecked, and the gaps weren't scored.", "properties": {"barrier for electrons": {"bar": "missed, with only four measured junctions against the six needed, which were 0.18 eV off on barriers that average 0.33", "least_change_taken_as_resolved": "0.35 eV"}, "barrier for holes": {"bar": "missed, with an error in a change of 0.25 eV, or 0.09 without one junction with scandium, where predicting no change has 0.17 and the bar is half of that", "least_change_taken_as_resolved": "0.35 eV"}}, "failed": {"barrier for holes, counting one junction with scandium, which was then left out of the family": "an error in a change of 0.25 eV, against a bar of 0.09 and 0.17 for predicting no change"}}, "limits": "The atoms are at rest and the interfaces abrupt. Each layer is taken as coherent and uniform, whether or not it could be grown so. This method's gaps are mostly too small, by up to about 0.3 eV in cubic III–V compounds, 0.5 in cubic II–VI ones and 0.9 in ZnO, so it can close a narrow gap that is really open. In the second layer, the small cell lines indium up in a chain, which tends to lift and split its top valence levels. That is why the edges are from larger cells. The splitting and the structures that are shown, the superlattice's too, have the chain, and aren't the random alloy's. The random cells' standard errors are only from the scatter between them, and their edges aren't known to have converged with their size. The alloy of the first layer has only its small cell. An alloy's small cell can split its top valence bands without any strain, which lifts its valence edge. The small cell also mixes the valleys, so the conduction edge can lie 0.3 eV or more above the cell's lowest level, and is then uncertain by about 0.1. The check against measurements was made without the larger cells, so it doesn't test that step.", "definition": "A barrier is the step in energy that a carrier meets in passing from the first layer into the second, as the mean of the superlattice's two interfaces. For electrons it is the second layer's conduction edge less the first's, and for holes the first layer's valence edge less the second's.", "barriers_eV": {"HSE06": {"electrons": -0.902, "holes": -0.427}, "HSE06 with spin–orbit coupling": {"electrons": -0.902, "holes": -0.424}}, "alignment_as_calculated": "of type I, with both carriers in the second layer", "first_layer": {"material": "Al0.4375Ga0.5625N", "cell": "one special quasirandom structure of 32 atoms", "unstrained_a_by_Vegards_law_A": 3.147, "mean_strain_in_plane_percent": 1.46, "strain_along_growth_axis_percent": -0.86, "mean_tensile_stress_in_plane_GPa": 5.8, "mean_bond_lengths_A": {"Al–N": 1.906, "Ga–N": 1.957}, "band_gap_eV": {"HSE06": 3.91, "HSE06 with spin–orbit coupling": 3.911}, "HSE06_valleys_above_conduction_edge_eV": {"Γ": [0.0], "U": [1.65, 1.59, 1.66], "K": [2.19], "M": [2.68, 2.4, 2.69]}, "r2SCAN_splitting_of_top_two_valence_bands_by_strain_and_the_cells_low_symmetry_eV": 0.127, "structure_before_relaxing": {"cell_A": [[10.362, 0.0, 0.0], [0.0, 6.364, 0.0], [0.0, -3.182, 5.404]], "symbols": ["Al", "N", "Al", "N", "Al", "N", "Al", "N", "Ga", "N", "Ga", "N", "Ga", "N", "Al", "N", "Ga", "N", "Ga", "N", "Ga", "N", "Ga", "N", "Al", "N", "Ga", "N", "Ga", "N", "Al", "N"], "positions_A": [[1.295, 0.0, 1.801], [3.238, 0.0, 1.801], [3.886, 1.591, 0.901], [0.648, 1.591, 0.901], [1.295, -1.591, 4.503], [3.238, -1.591, 4.503], [3.886, 0.0, 3.602], [0.648, 0.0, 3.602], [1.295, 3.182, 1.801], [3.238, 3.182, 1.801], [3.886, 4.773, 0.901], [0.648, 4.773, 0.901], [1.295, 1.591, 4.503], [3.238, 1.591, 4.503], [3.886, 3.182, 3.602], [0.648, 3.182, 3.602], [6.476, 0.0, 1.801], [8.419, 0.0, 1.801], [9.067, 1.591, 0.901], [5.829, 1.591, 0.901], [6.476, -1.591, 4.503], [8.419, -1.591, 4.503], [9.067, 0.0, 3.602], [5.829, 0.0, 3.602], [6.476, 3.182, 1.801], [8.419, 3.182, 1.801], [9.067, 4.773, 0.901], [5.829, 4.773, 0.901], [6.476, 1.591, 4.503], [8.419, 1.591, 4.503], [9.067, 3.182, 3.602], [5.829, 3.182, 3.602]]}, "structure_after_relaxing": {"cell_A": [[10.362, 0.0, 0.0], [0.0, 6.364, 0.0], [0.0, -3.182, 5.404]], "symbols": ["Al", "N", "Al", "N", "Al", "N", "Al", "N", "Ga", "N", "Ga", "N", "Ga", "N", "Al", "N", "Ga", "N", "Ga", "N", "Ga", "N", "Ga", "N", "Al", "N", "Ga", "N", "Ga", "N", "Al", "N"], "positions_A": [[1.313, 0.004, 1.8], [3.228, 0.035, 1.809], [3.868, 1.59, 0.9], [0.694, 1.557, 0.89], [1.31, -1.597, 4.5], [3.24, -1.597, 4.494], [3.854, -0.005, 3.604], [0.705, -0.036, 3.595], [1.307, 3.18, 1.805], [3.271, 3.148, 1.814], [3.887, 4.775, 0.907], [0.678, 4.808, 0.932], [1.305, 1.602, 4.494], [3.276, 1.597, 4.454], [3.881, 3.188, 3.605], [0.614, 3.222, 3.63], [6.456, 0.008, 1.803], [8.415, 0.004, 1.794], [9.077, 1.593, 0.902], [5.786, 1.627, 0.929], [6.457, -1.592, 4.501], [8.429, -1.624, 4.473], [9.091, -0.006, 3.606], [5.762, -0.002, 3.615], [6.459, 3.174, 1.806], [8.385, 3.175, 1.83], [9.064, 4.767, 0.907], [5.854, 4.738, 0.931], [6.466, 1.591, 4.491], [8.444, 1.621, 4.468], [9.063, 3.185, 3.598], [5.79, 3.184, 3.575]]}}, "second_layer": {"material": "In0.1875Ga0.8125N", "cell": "one special quasirandom structure of 32 atoms, and 6 random cells of 256 for its edges", "unstrained_a_by_Vegards_law_A": 3.25, "mean_strain_in_plane_percent": -1.99, "strain_along_growth_axis_percent": 1.54, "mean_tensile_stress_in_plane_GPa": -7.5, "mean_bond_lengths_A": {"Ga–N": 1.946, "In–N": 2.093}, "band_gap_eV": {"HSE06": 2.581, "HSE06 with spin–orbit coupling": 2.585}, "standard_errors_of_the_random_cells_mean_eV": {"valence_edge": 0.005, "conduction_edge": 0.003, "gap": 0.007}, "small_cells_HSE06_valleys_above_its_own_conduction_edge_eV": {"Γ": [0.0], "U": [2.44, 2.61, 2.44], "M": [3.14, 3.75, 3.14], "K": [3.59]}, "small_cells_r2SCAN_splitting_of_top_two_valence_bands_by_strain_and_its_low_symmetry_eV": 0.2, "small_cells_own_highest_level_above_the_valence_edge_eV": 0.087, "structure_before_relaxing": {"cell_A": [[10.362, 0.0, 0.0], [0.0, 6.364, 0.0], [0.0, -3.182, 5.698]], "symbols": ["In", "N", "Ga", "N", "Ga", "N", "Ga", "N", "In", "N", "Ga", "N", "Ga", "N", "In", "N", "Ga", "N", "Ga", "N", "Ga", "N", "Ga", "N", "Ga", "N", "Ga", "N", "Ga", "N", "Ga", "N"], "positions_A": [[1.295, 0.0, 1.899], [3.238, 0.0, 1.899], [3.886, 1.591, 0.95], [0.648, 1.591, 0.95], [1.295, -1.591, 4.748], [3.238, -1.591, 4.748], [3.886, 0.0, 3.798], [0.648, 0.0, 3.798], [1.295, 3.182, 1.899], [3.238, 3.182, 1.899], [3.886, 4.773, 0.95], [0.648, 4.773, 0.95], [1.295, 1.591, 4.748], [3.238, 1.591, 4.748], [3.886, 3.182, 3.798], [0.648, 3.182, 3.798], [6.476, 0.0, 1.899], [8.419, 0.0, 1.899], [9.067, 1.591, 0.95], [5.829, 1.591, 0.95], [6.476, -1.591, 4.748], [8.419, -1.591, 4.748], [9.067, 0.0, 3.798], [5.829, 0.0, 3.798], [6.476, 3.182, 1.899], [8.419, 3.182, 1.899], [9.067, 4.773, 0.95], [5.829, 4.773, 0.95], [6.476, 1.591, 4.748], [8.419, 1.591, 4.748], [9.067, 3.182, 3.798], [5.829, 3.182, 3.798]]}, "structure_after_relaxing": {"cell_A": [[10.362, 0.0, 0.0], [0.0, 6.364, 0.0], [0.0, -3.182, 5.716]], "symbols": ["In", "N", "Ga", "N", "Ga", "N", "Ga", "N", "In", "N", "Ga", "N", "Ga", "N", "In", "N", "Ga", "N", "Ga", "N", "Ga", "N", "Ga", "N", "Ga", "N", "Ga", "N", "Ga", "N", "Ga", "N"], "positions_A": [[1.305, -0.0, 1.92], [3.43, -0.001, 1.929], [3.95, 1.596, 0.924], [0.519, 1.573, 0.819], [1.236, -1.576, 4.79], [3.187, -1.497, 4.851], [3.897, 0.0, 3.844], [0.591, 0.0, 3.893], [1.245, 3.182, 1.899], [3.355, 3.181, 1.801], [3.95, 4.766, 0.923], [0.518, 4.791, 0.819], [1.236, 1.576, 4.79], [3.187, 1.497, 4.851], [3.895, 3.182, 3.818], [0.616, 3.182, 3.905], [6.457, 0.0, 1.919], [8.404, 0.0, 1.939], [8.984, 1.582, 0.93], [5.893, 1.591, 0.918], [6.501, -1.58, 4.762], [8.419, -1.583, 4.771], [9.024, 0.001, 3.817], [5.846, -0.0, 3.806], [6.508, 3.181, 1.895], [8.449, 3.182, 1.926], [8.984, 4.782, 0.931], [5.894, 4.772, 0.918], [6.502, 1.58, 4.761], [8.419, 1.585, 4.771], [9.024, 3.183, 3.825], [6.003, 3.182, 3.786]]}}, "superlattice_before_relaxing": {"cell_A": [[10.362, 0.0, 0.0], [0.0, 6.364, 0.0], [0.0, 0.0, 22.239]], "symbols": ["Al", "N", "Al", "N", "Al", "N", "Al", "N", "Ga", "N", "Ga", "N", "Ga", "N", "Al", "N", "Ga", "N", "Ga", "N", "Ga", "N", "Ga", "N", "Al", "N", "Ga", "N", "Ga", "N", "Al", "N", "Al", "N", "Al", "N", "Al", "N", "Al", "N", "Ga", "N", "Ga", "N", "Ga", "N", "Al", "N", "Ga", "N", "Ga", "N", "Ga", "N", "Ga", "N", "Al", "N", "Ga", "N", "Ga", "N", "Al", "N", "In", "N", "Ga", "N", "Ga", "N", "Ga", "N", "In", "N", "Ga", "N", "Ga", "N", "In", "N", "Ga", "N", "Ga", "N", "Ga", "N", "Ga", "N", "Ga", "N", "Ga", "N", "Ga", "N", "Ga", "N", "In", "N", "Ga", "N", "Ga", "N", "Ga", "N", "In", "N", "Ga", "N", "Ga", "N", "In", "N", "Ga", "N", "Ga", "N", "Ga", "N", "Ga", "N", "Ga", "N", "Ga", "N", "Ga", "N", "Ga", "N"], "positions_A": [[1.313, 0.004, 1.8], [3.228, 0.035, 1.809], [3.868, 1.59, 0.9], [0.694, 1.557, 0.89], [1.31, 4.767, 4.5], [3.24, 4.767, 4.494], [3.854, 6.359, 3.604], [0.705, 6.328, 3.595], [1.307, 3.18, 1.805], [3.271, 3.148, 1.814], [3.887, 4.775, 0.907], [0.678, 4.808, 0.932], [1.305, 1.602, 4.494], [3.276, 1.597, 4.454], [3.881, 3.188, 3.605], [0.614, 3.222, 3.63], [6.456, 0.008, 1.803], [8.415, 0.004, 1.794], [9.077, 1.593, 0.902], [5.786, 1.627, 0.929], [6.457, 4.772, 4.501], [8.429, 4.74, 4.473], [9.091, 6.358, 3.606], [5.762, 6.362, 3.615], [6.459, 3.174, 1.806], [8.385, 3.175, 1.83], [9.064, 4.767, 0.907], [5.854, 4.738, 0.931], [6.466, 1.591, 4.491], [8.444, 1.621, 4.468], [9.063, 3.185, 3.598], [5.79, 3.184, 3.575], [1.313, 3.186, 7.204], [3.228, 3.217, 7.212], [3.868, 4.772, 6.304], [0.694, 4.739, 6.294], [1.31, 1.585, 9.903], [3.24, 1.585, 9.897], [3.854, 3.177, 9.008], [0.705, 3.146, 8.999], [1.307, 6.362, 7.209], [3.271, 6.33, 7.218], [3.887, 1.593, 6.311], [0.678, 1.626, 6.336], [1.305, 4.784, 9.898], [3.276, 4.779, 9.858], [3.881, 0.006, 9.009], [0.614, 0.04, 9.034], [6.456, 3.19, 7.207], [8.415, 3.186, 7.198], [9.077, 4.775, 6.306], [5.786, 4.809, 6.333], [6.457, 1.59, 9.905], [8.429, 1.558, 9.877], [9.091, 3.176, 9.01], [5.762, 3.18, 9.019], [6.459, 6.356, 7.21], [8.385, 6.357, 7.234], [9.064, 1.585, 6.311], [5.854, 1.556, 6.335], [6.466, 4.773, 9.895], [8.444, 4.803, 9.872], [9.063, 0.003, 9.002], [5.79, 0.002, 8.979], [1.305, 6.364, 12.727], [3.43, 6.363, 12.737], [3.95, 1.596, 11.731], [0.519, 1.573, 11.626], [1.236, 4.788, 15.597], [3.187, 4.867, 15.658], [3.897, 0.0, 14.651], [0.591, 0.0, 14.7], [1.245, 3.182, 12.706], [3.355, 3.181, 12.609], [3.95, 4.766, 11.731], [0.518, 4.791, 11.626], [1.236, 1.576, 15.597], [3.187, 1.497, 15.658], [3.895, 3.182, 14.625], [0.616, 3.182, 14.713], [6.457, 0.0, 12.727], [8.404, 0.0, 12.746], [8.984, 1.582, 11.738], [5.893, 1.591, 11.726], [6.501, 4.784, 15.569], [8.419, 4.781, 15.579], [9.024, 0.001, 14.625], [5.846, 6.364, 14.614], [6.508, 3.181, 12.703], [8.449, 3.182, 12.734], [8.984, 4.782, 11.738], [5.894, 4.772, 11.726], [6.502, 1.58, 15.569], [8.419, 1.585, 15.579], [9.024, 3.183, 14.633], [6.003, 3.182, 14.594], [1.305, 3.182, 18.443], [3.43, 3.181, 18.453], [3.95, 4.778, 17.447], [0.519, 4.755, 17.342], [1.236, 1.606, 21.313], [3.187, 1.685, 21.374], [3.897, 3.182, 20.367], [0.591, 3.182, 20.416], [1.245, 0.0, 18.422], [3.355, 6.363, 18.325], [3.95, 1.584, 17.447], [0.518, 1.609, 17.342], [1.236, 4.758, 21.313], [3.187, 4.679, 21.374], [3.895, 6.364, 20.341], [0.616, 0.0, 20.429], [6.457, 3.182, 18.442], [8.404, 3.182, 18.462], [8.984, 4.764, 17.454], [5.893, 4.773, 17.442], [6.501, 1.602, 21.285], [8.419, 1.599, 21.294], [9.024, 3.183, 20.34], [5.846, 3.182, 20.329], [6.508, 6.363, 18.419], [8.449, 6.364, 18.45], [8.984, 1.6, 17.454], [5.894, 1.59, 17.441], [6.502, 4.762, 21.285], [8.419, 4.767, 21.294], [9.024, 0.001, 20.348], [6.003, 0.0, 20.31]]}, "superlattice_after_relaxing": {"cell_A": [[10.362, 0.0, 0.0], [0.0, 6.364, 0.0], [0.0, 0.0, 22.239]], "symbols": ["Al", "N", "Al", "N", "Al", "N", "Al", "N", "Ga", "N", "Ga", "N", "Ga", "N", "Al", "N", "Ga", "N", "Ga", "N", "Ga", "N", "Ga", "N", "Al", "N", "Ga", "N", "Ga", "N", "Al", "N", "Al", "N", "Al", "N", "Al", "N", "Al", "N", "Ga", "N", "Ga", "N", "Ga", "N", "Al", "N", "Ga", "N", "Ga", "N", "Ga", "N", "Ga", "N", "Al", "N", "Ga", "N", "Ga", "N", "Al", "N", "In", "N", "Ga", "N", "Ga", "N", "Ga", "N", "In", "N", "Ga", "N", "Ga", "N", "In", "N", "Ga", "N", "Ga", "N", "Ga", "N", "Ga", "N", "Ga", "N", "Ga", "N", "Ga", "N", "Ga", "N", "In", "N", "Ga", "N", "Ga", "N", "Ga", "N", "In", "N", "Ga", "N", "Ga", "N", "In", "N", "Ga", "N", "Ga", "N", "Ga", "N", "Ga", "N", "Ga", "N", "Ga", "N", "Ga", "N", "Ga", "N"], "positions_A": [[1.298, 0.0, 1.818], [3.218, 0.037, 1.798], [3.863, 1.615, 0.922], [0.65, 1.559, 0.973], [1.291, 4.766, 4.498], [3.225, 4.77, 4.494], [3.84, 6.358, 3.599], [0.685, 6.323, 3.601], [1.291, 3.186, 1.833], [3.255, 3.149, 1.849], [3.869, 4.753, 0.916], [0.655, 4.809, 0.962], [1.287, 1.6, 4.486], [3.263, 1.594, 4.456], [3.868, 3.189, 3.621], [0.59, 3.225, 3.642], [6.433, 0.005, 1.761], [8.39, 0.002, 1.765], [9.053, 1.602, 0.886], [5.78, 1.633, 0.869], [6.438, 4.773, 4.491], [8.407, 4.742, 4.469], [9.067, 6.358, 3.59], [5.748, 6.362, 3.587], [6.442, 3.178, 1.775], [8.36, 3.181, 1.818], [9.052, 4.763, 0.884], [5.839, 4.734, 0.863], [6.451, 1.591, 4.478], [8.426, 1.621, 4.462], [9.039, 3.187, 3.592], [5.775, 3.185, 3.553], [1.297, 3.187, 7.175], [3.216, 3.22, 7.212], [3.854, 4.772, 6.301], [0.674, 4.737, 6.278], [1.278, 1.58, 9.841], [3.211, 1.571, 9.861], [3.836, 3.181, 9.014], [0.69, 3.146, 8.948], [1.289, 6.361, 7.178], [3.257, 6.326, 7.208], [3.874, 1.591, 6.312], [0.66, 1.626, 6.317], [1.284, 4.782, 9.845], [3.27, 4.791, 9.875], [3.865, 0.0, 8.996], [0.595, 0.034, 8.981], [6.436, 3.189, 7.222], [8.395, 3.186, 7.213], [9.057, 4.774, 6.309], [5.77, 4.807, 6.331], [6.459, 1.583, 9.919], [8.407, 1.552, 9.899], [9.078, 3.178, 9.033], [5.743, 3.179, 9.049], [6.442, 6.355, 7.215], [8.364, 6.357, 7.24], [9.046, 1.587, 6.314], [5.842, 1.556, 6.332], [6.458, 4.779, 9.919], [8.413, 4.808, 9.898], [9.047, 0.001, 9.013], [5.77, 0.001, 8.99], [1.305, 6.369, 12.711], [3.43, 6.364, 12.745], [3.95, 1.572, 11.702], [0.562, 1.572, 11.543], [1.263, 4.786, 15.603], [3.212, 4.859, 15.652], [3.914, -0.0, 14.652], [0.617, 0.001, 14.702], [1.249, 3.173, 12.682], [3.36, 3.18, 12.556], [3.963, 4.79, 11.717], [0.539, 4.789, 11.595], [1.263, 1.576, 15.607], [3.211, 1.503, 15.651], [3.904, 3.181, 14.587], [0.645, 3.18, 14.707], [6.478, 0.003, 12.768], [8.433, 0.003, 12.776], [9.014, 1.573, 11.755], [5.896, 1.586, 11.788], [6.518, 4.781, 15.581], [8.44, 4.777, 15.587], [9.05, -0.0, 14.644], [5.863, 6.364, 14.639], [6.527, 3.178, 12.733], [8.478, 3.176, 12.748], [8.998, 4.787, 11.761], [5.907, 4.776, 11.793], [6.518, 1.582, 15.581], [8.44, 1.586, 15.587], [9.051, 3.181, 14.643], [6.014, 3.181, 14.614], [1.317, 3.182, 18.482], [3.439, 3.179, 18.45], [3.962, 4.777, 17.448], [0.549, 4.756, 17.36], [1.268, 1.609, 21.377], [3.215, 1.702, 21.4], [3.917, 3.179, 20.357], [0.601, 3.179, 20.475], [1.263, 0.001, 18.459], [3.372, 6.366, 18.334], [3.963, 1.586, 17.443], [0.547, 1.609, 17.361], [1.253, 4.76, 21.365], [3.192, 4.668, 21.344], [3.911, 6.374, 20.358], [0.63, 0.007, 20.485], [6.475, 3.182, 18.429], [8.426, 3.182, 18.451], [9.011, 4.764, 17.454], [5.907, 4.775, 17.446], [6.5, 1.61, 21.273], [8.437, 1.602, 21.276], [9.037, 3.18, 20.322], [5.866, 3.183, 20.301], [6.524, 6.365, 18.416], [8.47, 6.364, 18.444], [9.01, 1.6, 17.454], [5.907, 1.589, 17.445], [6.512, 4.757, 21.26], [8.447, 4.764, 21.269], [9.036, 0.004, 20.339], [6.022, 0.003, 20.301]]}, "run_times": ["r²SCAN+rVV10 relaxation of the 32-atom cell in our DFT code (32 atoms): 20 s on 16 vCPUs (AMD EPYC).", "HSE06 levels of the 32-atom cell in our DFT code (32 atoms): 41 s on 16 vCPUs (AMD EPYC).", "r²SCAN+rVV10 relaxation of a random cell of 256 atoms in our DFT code, 6 runs (256 atoms): 172 to 393 s each on 32 vCPUs (AMD EPYC, Intel Xeon).", "HSE06 levels of a random cell of 256 atoms in our DFT code, 6 runs (256 atoms): 13 to 18 s each on one H200."]}